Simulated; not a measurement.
{"formula": "C10H16N4O8P2", "space_group": "P-1", "property": "refractive index and optical absorption", "method": {"name": "r²SCAN+rVV10 by independent particles, moved to HSE06's gap, without excitons, local fields, phonons or spin–orbit coupling", "program": "dft", "known_error": "In our tests on three crystals of molecules or rare-gas atoms the refractive index was 6 to 9% too high, partly because their relaxed cells are denser than the measured ones."}, "notes": ["Local fields, which are strong in a molecule or a molecular ion, would lower the index most along its bonds, and can halve the birefringence, though they hardly changed a carbonate's.", "The onsets rest on HSE06's gap, which is too narrow in such crystals, and leave out excitons, which lower a real edge and so take back much of that error, or reverse it. In our two tests, that gap lay 0.3 and 0.4 eV above the measured edge of absorption.", "Coordinates of k are in the reciprocal axes of the conventional cell.", "The remaining notes are on the crystal's structure and ground state.", "In a crystal of molecules, the gap in r²SCAN+rVV10 was typically 35 to 45% narrower than by G₀W₀ in our tests."], "values": {"refractive_index_at_long_wavelengths": 1.79, "electronic_permittivity": 3.24, "refractive_index_at_589_nm": 1.89, "refractive_index_at_589_nm_by_polarisation": {"at 44° from a": 1.55, "at 23° from c": 1.81, "at 48° from a": 2.31}, "birefringence_at_long_wavelengths": 0.529, "birefringence_at_589_nm": 0.752, "abbe_number": 6.7, "onset_of_direct_absorption_at_1_per_μm_eV": 2.94, "onset_above_band_gap_eV": 0.05, "onset_of_direct_absorption_at_10_per_μm_eV": 2.95, "direct_absorption_at_589_nm_per_μm": 0, "efficiency_of_an_ideal_solar_cell_0.5_μm_thick_by_direct_absorption_percent": 4.9}, "structure": {"cell": {"a": 8.599, "b": 8.517, "c": 10.225, "alpha": 73.33, "beta": 84.77, "gamma": 85.35}, "sites": [["C", "2i", 0, 0.3, 0.2995], ["C", "2i", 0.0915, 0.5739, 0.6639], ["C", "2i", 0.094, 0.1736, 0.5361], ["C", "2i", 0.1013, 0.1883, 0.3965], ["C", "2i", 0.1033, 0.636, 0.91], ["C", "2i", 0.1926, 0.4774, 0.7555], ["C", "2i", 0.1895, 0.0592, 0.6204], ["C", "2i", 0.2004, 0.5115, 0.8793], ["C", "2i", 0.2966, 0.9539, 0.5683], ["C", "2i", 0.3007, 0.9735, 0.427], ["H", "2i", 0.0105, 0.2509, 0.5787], ["H", "2i", 0.0411, 0.1187, 0.9097], ["H", "2i", 0.0856, 0.5521, 0.5655], ["H", "2i", 0.1071, 0.6639, 1.0069], ["H", "2i", 0.1832, 0.0489, 0.7287], ["H", "2i", 0.182, 0.7155, 0.2437], ["H", "2i", 0.2169, 0.0972, 0.2466], ["H", "2i", 0.2658, 0.3789, 0.7313], ["H", "2i", 0.2949, 0.2967, 0.0097], ["H", "2i", 0.3256, 0.4661, 0.055], ["H", "2i", 0.3776, 0.9005, 0.3746], ["H", "2i", 0.3808, 0.8319, 0.7512], ["H", "2i", 0.4266, 0.4297, 0.9154], ["H", "2i", 0.4735, 0.9145, 0.9265], ["H", "2i", 0.4633, 0.3562, 0.5733], ["H", "2i", 0.4666, 0.7618, 0.615], ["P", "2i", 0.2478, 0.986, 0.0226], ["P", "2i", 0.3778, 0.5444, 0.3184], ["O", "2i", 0.1331, 0.87, 0.1146], ["O", "2i", 0.1576, 0.125, 0.9155], ["O", "2i", 0.205, 0.6229, 0.3265], ["O", "2i", 0.3459, 0.0704, 0.0954], ["O", "2i", 0.3593, 0.8892, 0.9373], ["O", "2i", 0.3902, 0.3911, 0.4363], ["O", "2i", 0.4156, 0.5214, 0.1772], ["O", "2i", 0.4884, 0.6765, 0.3348], ["N", "2i", 0.0033, 0.7281, 0.8229], ["N", "2i", 0.2054, 0.0867, 0.3499], ["N", "2i", 0.315, 0.4203, 0.9718], ["N", "2i", 0.3899, 0.8408, 0.6502]], "relaxed_in": "r²SCAN+rVV10", "starting_structure": "a measured one from the Crystallography Open Database"}, "ground_state": {"method": "r²SCAN+rVV10", "program": "dft", "energy_above_hull_meV_per_atom": 142, "magnetic_order": "none"}, "notes_on_the_results": {"notes": ["Every transition is moved up by 0.68 eV, which makes the least direct gap 2.94 eV, as in HSE06. The band gap in HSE06 is 2.89 eV, and without phonons nothing is absorbed between the two.", "The transition across r²SCAN+rVV10's least direct gap, at a point near k = (−0.1, 0.18, 0.33), is weak: its Kane energy 2|p|²/m is 0.35 eV, as a mean over polarisations. The first transition at that point whose mean Kane energy is 1 eV or more lies 1.28 eV higher. But absorption is strong just above that gap, so the transition across the least direct gap doesn't describe the edge.", "Some polarisation reaches 1 per μm at 2.94 eV, and at 4.45 eV all of them do, a spread of 1.51 eV. The first polarisation lies at 44° from a and the last at 23° from a, 67° apart. In between, the strongest absorption falls back to 0.08 per μm, at 3.32 eV.", "Up to 10 eV, the mean ε₂, smoothed by 0.1 eV, has 7 peaks, of which the lowest in energy and the most prominent are 3.5 at 3.0 eV, 2.0 at 3.6 eV, 1.9 at 4.2 eV and 1.7 at 6.9 eV.", "The mean indices, the absorption, its onsets and the efficiency are from n and k averaged over the three principal polarisations, whose permittivities are the eigenvalues of the complex tensor. The electronic permittivity is the mean of those eigenvalues in the static limit, and so needn't be the mean index squared.", "Sunlight (AM1.5G) offers 2.5 mA/cm² above the band gap of 2.89 eV, of which a film 500 nm thick on a mirror, with no reflection at its front, absorbs 2.1 by direct transitions. With only the radiative loss of a perfect absorber with that gap, a film's efficiency would be 4.9%."]}, "run_times": {"this_property": ["HSE06 single point with band energies (80 atoms, 12 k-points, bands at 7 k-points): 67 s on 32 vCPUs (Intel Xeon).", "r²SCAN+rVV10 single point with independent-particle optics (80 atoms, 32 k-points, 8-point k-mesh for the optics, 315 bands, k·p interpolation between the k-points): 67 s on 16 vCPUs (Intel Xeon).", "r²SCAN+rVV10 single point with independent-particle optics (80 atoms, 32 k-points, 1 k-point for the optics, 101 empty bands): 47 s on 16 vCPUs (Intel Xeon).", "Together these used 66 vCPU-minutes."]}}